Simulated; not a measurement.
{"formula": "NbNiZn2", "space_group": "P4/mmm", "property": "magnetic ground state among collinear orders", "method": {"name": "r²SCAN", "program": "dft", "known_error": "On metals of V to Ni other than oxides and halides in our tests, it told rightly whether a magnet has a net moment or is an antiferromagnet in 82 of 96, made strong magnets' net moments 14% too large on average, and gave moments to 13 of 22 that have no magnetic order. Its competing phases and elements may have used any of our builds. Put on one zero, their energies agreed within 0.13 meV per atom in nine of ten, but about one magnetic run in fifty ended in another state."}, "notes": ["The moments are spins alone, and a site's is that within a sphere whose radius is about 0.4 of its atom's shortest bond.", "Moments that are too large can reverse the polarisation's sign, as they do in iron.", "This is the lowest state found from eight collinear starts.", "In our tests r²SCAN made most magnetic metals' net moments too large, a few by over half. A weak moment can be several times too large, and even a large one may not be real."], "caution": "Some of these results are doubtful; see the notes after them.", "values": {"magnetic_order": "ferromagnetic", "kind_of_order_is_decided_in_this_method": true, "net_moment_μB_per_formula_unit": 0.13, "magnetisation_T": 0.028, "site_moments_μB": {"Ni": 0.15}, "spin_polarisation_at_fermi_level_percent": -2}, "structure": {"cell": {"a": 2.857, "c": 6.726}, "sites": [["Nb", "1a", 0, 0, 0], ["Ni", "1b", 0, 0, 0.5], ["Zn", "2h", 0.5, 0.5, 0.2881]], "relaxed_in": "r²SCAN", "starting_structure": "a calculated one from the Alexandria database"}, "ground_state": {"method": "r²SCAN", "program": "dft", "energy_above_hull_meV_per_atom": 95}, "notes_on_the_results": {"notes": ["The polarisation is averaged over about 0.1 eV, and is negative since it favours the minority spin.", "DFT often gives a metal weak moments that the real one lacks, so this one's may not be real."]}}